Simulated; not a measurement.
{"formula": "La2Co2Ga2C", "space_group": "C2/m", "property": "surface energy and work function", "of": {"face": "(1 0 0)", "termination": "Ga (out of CoGa), with Co (out of CoGa) at 1.16 Å and La at 2.32 Å beneath it as cut"}, "method": {"name": "r²SCAN on a slab", "program": "dft", "known_error": "In our r²SCAN tests on four faces of Fe and Ni, work functions were 0.25 to 1.0 eV too low, and Fe's mean surface energy matched measurement; other magnets' are untested."}, "notes": ["The slab was started in the crystal's magnetic order, and no other was tried at the face.", "The surface stress is rough: in our test on one face of a metal, it went from 0.8 to 1.9 N/m with the mesh and the thickness.", "The moments are sizes, for each element's outermost atoms, however deep those lie. Each is within a sphere whose radius is about 0.4 of its atom's shortest bond, so a change in that bond at the face changes the value by that alone.", "The cut isn't flat, but goes round some atoms.", "The cut breaks 26.5 La–Ga (3.19 to 3.36 Å), 13.3 La–Co (3.39 to 3.47 Å), 6.6 Co–Ga (2.42 Å) and 6.6 La–La (4.01 to 4.04 Å) bonds per nm², for the two new faces together.", "The slab is bare and stoichiometric. A learned potential (PET-OMat) chose its cut and starting positions, from which r²SCAN relaxed it. A reconstruction may have been missed, and no other thickness was tried.", "The remaining notes are on the crystal's structure and ground state.", "r²SCAN puts the magnetic metals Cr, Fe and Co too low in energy beside many of their compounds, so one that has been made can seem unstable, most of all where that element is among its competing phases.", "r²SCAN can give a metal moments that are too large, or that the real one lacks, and can choose the wrong order."], "caution": "The crystal's structure or ground state is in some doubt; see the notes after the results.", "structure": {"cell": {"a": 11.292, "b": 4.154, "c": 7.258, "beta": 129.52}, "sites": [["La", "4i", 0.4478, 0, 0.7062], ["Co", "4i", 0.1854, 0, 0.0859], ["Ga", "4i", 0.1817, 0, 0.7494], ["C", "2a", 0, 0, 0]], "relaxed_in": "r²SCAN", "starting_structure": "a calculated one from the Alexandria database", "slab": {"atoms": 42, "thickness_A": 13.1, "surface_cell": {"a": 8.31, "b": 8.3, "gamma": 60.9}}}, "values": {"surface_energy_J_per_m2": 1.63, "work_function_eV": 4.19, "tensile_surface_stress_averaged_over_directions_N_per_m": 1.0, "outer_atoms_move_out_from_slab_middle_A": {"Ga": -0.29}, "moment_within_spheres_of_topmost_atoms_μB": {"Co": 0.78}, "their_moment_within_spheres_in_the_crystal_μB": {"Co": 0.86}}, "ground_state": {"method": "r²SCAN", "program": "dft", "energy_above_hull_meV_per_atom": 14, "magnetic_order": "antiferromagnetic"}, "notes_on_the_results": {"notes": ["Another cut of this face gives 1.64 J/m².", "The remaining notes are on the crystal's structure and ground state.", "In its magnetic order, a distortion strains the crystal by up to 0.8% and shifts atoms by up to 0.03 Å, which is averaged out in the structure that is given."]}, "run_times": {"this_property": ["The learned potential PET-OMat, first guess at the structure, which DFT may not use (14 atoms): 10 s on 4 vCPUs (Intel Xeon).", "The learned potential PET-OMat, screening and relaxations of candidate slabs, 3 runs (at most 96 atoms): from 71 s (1 face) to 2.9 min (15 faces) on 16 vCPUs, summing to 5.9 min.", "r²SCAN relaxation in a fixed cell, 4 runs (spin-polarised, cell with vacuum): from 44 s (28 atoms, 30 k-points, 5 steps) to 3.5 min (42 atoms, 25 k-points, 8 steps) on 16 vCPUs, summing to 8.5 min.", "r²SCAN single point, 7 runs (spin-polarised): from 90 s (14 atoms, 756 k-points) to 2.9 min (42 atoms, 49 k-points, cell with vacuum) on 16 vCPUs, summing to 16 min.", "Together these used 8.1 vCPU-hours.", "These runs were for 4 cuts of its faces together."]}}